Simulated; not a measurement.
{"formula": "K2LiCuCl6", "space_group": "P2_1/c", "property": "effective masses", "method": {"name": "r²SCAN+rVV10 without spin–orbit coupling or phonons, as the bare bands' conductivity masses, averaged over each edge's carriers at 300 K", "program": "The DFT code and BoltzTraP2 26.3.1"}, "notes": ["A carrier's mass is the harmonic mean over directions.", "The distance to the next band is the least at one k-point, among the states within 0.1 eV of the edge.", "Coordinates of k are in the reciprocal axes of the conventional cell."], "caution": "Some of these results are doubtful; see the notes after them.", "structure": {"cell": {"a": 7.349, "b": 6.726, "c": 11.483, "beta": 124.32}, "sites": [["K", "4e", 0.2332, 0.0296, 0.7362], ["Li", "2a", 0, 0, 0], ["Cu", "2d", 0.5, 0, 0.5], ["Cl", "4e", 0.1645, 0.25, 0.9629], ["Cl", "4e", 0.2983, 0.7593, 0.9787], ["Cl", "4e", 0.3452, 0.0007, 0.2713]], "relaxed_in": "r²SCAN+rVV10", "starting_structure": "a calculated one from the Alexandria database"}, "values": {"electron_mass_mₑ": 8.2, "electron_masses_by_direction_mₑ": {"at 5° from c": 4.0, "along b": 11, "at 5° from the normal to the bc plane": 42}, "electron_density_of_states_mass_mₑ": 12, "effective_density_of_conduction_states_at_300_K_per_cm3": 1e+21, "conduction_bottom_at": "near k = (0.48, 0.17, −0.01)", "distance_to_the_next_conduction_band_eV": 0.0, "hole_mass_mₑ": 3.0, "hole_masses_by_direction_mₑ": {"at 10° from the normal to the bc plane": 1.7, "along b": 4.2, "at 10° from c": 6.1}, "hole_density_of_states_mass_mₑ": 2.9, "effective_density_of_valence_states_at_300_K_per_cm3": 1.3e+20, "valence_top_at": "Γ", "distance_to_the_next_valence_band_eV": 0.02}, "ground_state": {"method": "r²SCAN+rVV10", "program": "dft", "energy_above_hull_meV_per_atom": 47, "magnetic_order": "none"}, "notes_on_the_results": {"notes": ["HSE06 puts the conduction bottom at zone-boundary point k = (0.5, 0, 0), so the electrons' masses may differ from these.", "The gap of these bands, 0.59 eV, is well under HSE06's with spin–orbit coupling, 1.48, but HSE06 can overstate the gaps of such compounds, so either may be the nearer.", "The remaining notes are on the crystal's structure and ground state.", "At its size, the gap in r²SCAN+rVV10 is typically 20 to 40% too narrow, by our tests, and can be under half the real one."], "on_the_method": {"known_error": "We have no test on bands as narrow as its electrons', whose masses depend strongly on the functional, and whose real carriers often hop as small polarons."}}, "run_times": {"this_property": ["r²SCAN+rVV10 single point with band energies, 6 runs (20 atoms, 60 k-points): from 6 s (bands at 1 k-point) to 22 s (bands at 320 k-points) on 16 vCPUs (AMD EPYC), summing to 92 s.", "BoltzTraP2, band interpolation and Boltzmann transport (20 atoms, 10 bands, 533 irreducible k-points): 5 s on 4 vCPUs (AMD EPYC).", "Together these used 25 vCPU-minutes."]}}